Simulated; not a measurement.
{"formula": "NiAu4Zn3", "space_group": "P4/mmm", "property": "Mössbauer parameters", "of": {"nucleus": "197Au"}, "method": {"name": "r²SCAN", "program": "dft", "known_error": "Those of linear gold(I) were 11 to 38% too small, and those of square-planar gold(III) up to 1.9 mm/s off, most of all where the measured one is near zero."}, "notes": ["Spin–orbit coupling is left out, which can move the gradients at and beside Au. In our tests it moved some heavy elements' by next to nothing, and Bi's in Bi₂Se₃ by over half."], "caution": "Some of these results are doubtful; see the notes after them.", "structure": {"cell": {"a": 3.103, "c": 12.588}, "sites": [["Ni", "1a", 0, 0, 0], ["Au", "2h", 0.5, 0.5, 0.1182], ["Au", "2h", 0.5, 0.5, 0.3716], ["Zn", "1b", 0, 0, 0.5], ["Zn", "2g", 0, 0, 0.2401]], "relaxed_in": "r²SCAN", "starting_structure": "a calculated one from the Alexandria database"}, "values": {"sites": {"Au1": {"isomer_shift_mm_per_s": null, "quadrupole_splitting_mm_per_s": 0.2, "Vzz_1e21_V_per_m2": 1.89, "asymmetry": 0, "Vzz_axis": "along c"}, "Au2": {"isomer_shift_mm_per_s": null, "quadrupole_splitting_mm_per_s": 0.17, "Vzz_1e21_V_per_m2": 1.59, "asymmetry": 0, "Vzz_axis": "along c"}}}, "ground_state": {"method": "r²SCAN", "program": "dft", "energy_above_hull_meV_per_atom": 53, "magnetic_order": "none"}, "notes_on_the_results": {"notes": ["The parameters are for atoms at rest. Velocities are for the γ ray of 77.3 keV. The splitting has the sign of eQVzz, for the ground level's tabulated quadrupole moment Q of +547 mb (Stone, IAEA, INDC(NDS)-0833, 2021). A site's number counts its element's sites in the structure's order.", "At Au1 the isomer shift comes out as +1.94 mm/s.", "At Au1, a coarser mesh of k-points changes the quadrupole splitting by 0.02 mm/s.", "At Au2 the isomer shift comes out as +1.99 mm/s.", "At Au2, a coarser mesh of k-points changes the quadrupole splitting by 0.02 mm/s.", "By Löwdin's projections in the DFT code, Au1's d orbitals hold 9.75 electrons, and dxy + dx²−y² − (dxz + dyz)/2 − dz² is 0.00, with z along the axis of Vzz; Au2's d orbitals hold 9.79 electrons, and dxy + dx²−y² − (dxz + dyz)/2 − dz² is 0.00, with z along the axis of Vzz. These counts move charge from anions to cations, so they compare only between sites with like neighbours, and to about 0.03 electron. A positive imbalance makes Vzz more positive, but uneven p orbitals, which aren't counted, often outweigh it.", "The isomer shift is against a source in Pt, from the density at the nucleus by a straight line that is fitted to the measured shifts of 12 sites. It misses those by nearly a fifth of their range, so the shift isn't given as a value."]}, "run_times": {"this_property": ["r²SCAN single point with electric field gradients (8 atoms, 3,380 k-points): 2.9 min on 4 vCPUs (Intel Xeon).", "r²SCAN single point with electric field gradients on a coarser k-mesh as a check (8 atoms, 1,536 k-points): 34 s on 4 vCPUs (Intel Xeon).", "r²SCAN single point (8 atoms, 726 k-points): 32 s on 4 vCPUs (Intel Xeon).", "Together these used 16 vCPU-minutes."]}}